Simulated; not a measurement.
{"formula": "Al3O3N", "space_group": "Pnma", "property": "refractive index and optical absorption", "method": {"name": "r²SCAN by independent particles, moved to HSE06's gap, without excitons, local fields, phonons or spin–orbit coupling", "program": "dft", "known_error": "In our tests on 54 crystals with direct gaps over 1.2 eV, it missed the refractive index measured below the gap by 3% on average, while Abbe numbers were about a quarter too high, and absorption near the edge was often only half the measured."}, "notes": ["The remaining notes are on the crystal's structure and ground state.", "The gap in r²SCAN is typically 20 to 30% too narrow, by our tests."], "structure": {"cell": {"a": 5.66, "b": 5.612, "c": 7.997}, "sites": [["Al", "4a", 0, 0, 0], ["Al", "4c", 0.007, 0.25, 0.3822], ["Al", "4c", 0.25, 0.25, 0.7429], ["O", "4c", 0.2405, 0.25, 0.9875], ["O", "8d", 0.0017, 0.0135, 0.7539], ["N", "4c", 0.2729, 0.25, 0.5084]], "relaxed_in": "r²SCAN", "starting_structure": "a calculated one from the Alexandria database"}, "values": {"refractive_index_at_long_wavelengths": 1.8, "electronic_permittivity": 3.23, "refractive_index_at_589_nm": 1.81, "refractive_index_at_589_nm_by_polarisation": {"along a": 1.82, "along b": 1.81, "along c": 1.82}, "birefringence_at_long_wavelengths": 0.01, "birefringence_at_589_nm": 0.01, "abbe_number": 67, "onset_of_direct_absorption_at_1_per_μm_eV": 6.26, "onset_above_band_gap_eV": 0.36, "onset_of_direct_absorption_at_10_per_μm_eV": 7.43, "direct_absorption_at_589_nm_per_μm": 0, "efficiency_of_an_ideal_solar_cell_0.5_μm_thick_by_direct_absorption_percent": 0.0}, "ground_state": {"method": "r²SCAN", "program": "dft", "energy_above_hull_meV_per_atom": 53, "magnetic_order": "none"}, "notes_on_the_results": {"notes": ["Every transition is moved up by 0.85 eV, which makes the least direct gap 5.89 eV, as in HSE06. That is also its band gap.", "The transition across r²SCAN's least direct gap, at Γ, is forbidden or nearly so: its Kane energy 2|p|²/m is under 0.01 eV. The first transition at that point whose mean Kane energy is 1 eV or more lies 0.28 eV higher.", "Direct absorption that is under 1 per μm, but can still matter in a thick piece, begins at the least direct gap of 5.89 eV.", "Some polarisation reaches 1 per μm at 6.19 eV, and at 6.51 eV all of them do, a spread of 0.32 eV. By axis, it is first reached at 6.51 eV along a, 6.19 eV along b and 6.29 eV along c.", "Up to 13 eV, the mean ε₂, smoothed, has a peak of 2.6 at 9.6 eV.", "The onsets share the error of HSE06's gap. In our tests on crystals other than halides to which it gave 4 to 6 eV, HSE06 missed 14 measured band gaps by 0.4 eV on average, nearly always too narrow, and 28 edges of absorption by as much, either way."]}, "run_times": {"this_property": ["HSE06 single point (28 atoms, 24 k-points): 17 s on 16 vCPUs (AMD EPYC).", "r²SCAN single point with independent-particle optics, 2 runs (28 atoms, 72 k-points): 27 s (1 k-point for the optics, 45 empty bands) and 6.3 min (65 empty bands) on 4 vCPUs (Intel Xeon).", "Together these used 32 vCPU-minutes."]}}